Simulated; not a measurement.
{"material": "amorphous Si₀.₇Ti₀.₃O₂ on InP", "family": "amorphous insulators on silicon, germanium and other cubic channels", "design": {"channel": "InP", "host": "Si", "guest": "Ti", "share": 0.3, "nitrogen": 0}, "what": "one periodic stack of amorphous Si₀.₇Ti₀.₃O₂ and InP(001), with two interfaces", "formula": "In48Ti15O112P40Si35", "method": "A stack is periodic, with two abrupt interfaces on InP(001), and has no native oxide, interlayer, hydrogen or fixed charge. Both of the channel's faces end in In. The insulator has just enough extra anions to take the electrons of the faces' cut bonds. The insulator was melted and quenched between the faces by the learned potential PET-MAD, with every mass set to 25 u, under restraints that keep the channel whole, its back bonds free of anions, the anions apart and the film unpolarised. Then r²SCAN relaxed it for up to about eight steps at one k-point, with the channel's inner planes held, and lined up the two sides by the potentials at their atoms. The insulator's edges are medians over 6 cells of the glass alone, which PET-MAD quenched and r²SCAN relaxed. They are from PBE0 with 1/ε∞ of exact exchange, in one snapshot of PET-MAD's zero-point and 300 K vibrations. The channel's edges are HSE06's at r²SCAN's lattice, with the valence edge raised as spin–orbit coupling raises r²SCAN's. The code is our DFT code, but for the channel's lattice and spin–orbit shift and the glass's ε∞, which are VASP's.", "check_against_measurements": {"summary": "This method failed its check, against internal photoemission from one group on 12 channels and photoemission from seven groups on silicon. Between channels, a change in the insulator's conduction edge over the channel's valence edge was 0.68 eV off (root mean square), where 0.5 was allowed and predicting no change gives 0.70. A change of insulator was 0.69 eV off for electrons, against 0.64, and 0.87 for holes, against 0.92. Without silica, both were about twice as far off as predicting no change. Against internal photoemission, the conduction edges of insulators other than silica lay 0.5 eV too low on silicon, on average, and 0.5 eV too high on germanium. Barriers for holes were 0.7 eV too high on average, and Al₂O₃'s and HfO₂'s on silicon 0.9 to 2.3 eV too high. Nine of the alloy channels weren't compared, SiGe among them. The channel's gap, which the barrier for electrons subtracts, is unchecked, as are the density, the permittivity and the bonds.", "properties": {}}, "caveats": ["The potential feels no long-range field, and it sets where the ions near the interface end up, and so the interface's dipole. Melting eight pairs again in r²SCAN moved their mean barriers by up to 0.7 eV, and the standard errors leave that out.", "A stack has a gap if r²SCAN gives it over 0.3 eV at its one k-point. The others are averaged in, and the mean is unsound if they are the majority.", "By our own rule, a cell is partly crystallised if its cations' strongest Bragg peak is over half a perfect crystal's. Glassy ones have 0.15 to 0.4 of it, and some lie between.", "The hybrid's gaps of these glasses can miss those of real films by about 2 eV either way. Silica's is 9.9 eV against a measured 8.9 (Afanas'ev and Stesmans, 2000)."], "this_stack": {"electron_barrier_ev": 2.78, "hole_barrier_ev": 3.102, "r2scan_gap_at_one_k_point_ev": 1.812}, "mean_of_all_stacks": {"electron_barrier_ev": 2.582, "hole_barrier_ev": 3.3, "percent_with_a_gap": 100.0}, "partly_crystallised": false, "strongest_bragg_peak_of_the_cations": 0.262, "mean_atom_of_the_channel_faces": {"bonds_to_insulator_anions": 2.375, "bonds_to_insulator_cations": 0.062, "bonds_along_the_face": 0.0, "share_with_under_four_bonds": 0.0}, "largest_force_left_ev_angstrom": 0.102, "quench_ps": 13.8, "structure_from_learned_potential": {"lattice_angstrom": [[11.81, 0.0, 0.0], [0.0, 11.81, 0.0], [0.0, 0.0, 32.643]], "sites_fractional": [["In", 0.9999, 0.9792, 0.4483], ["In", 0.2556, 0.275, 0.4484], ["In", 0.9855, 0.5258, 0.4564], ["In", 0.2827, 0.7458, 0.4603], ["In", 0.5135, 0.9946, 0.4453], ["In", 0.7614, 0.2536, 0.4533], ["In", 0.4954, 0.485, 0.4583], ["In", 0.7815, 0.7482, 0.4597], ["P", 0.1273, 0.4018, 0.4072], ["P", 0.3745, 0.1289, 0.4099], ["P", 0.1424, 0.8631, 0.4083], ["P", 0.3831, 0.6187, 0.4077], ["P", 0.6263, 0.3714, 0.4097], ["P", 0.8875, 0.1284, 0.4074], ["P", 0.6333, 0.8606, 0.4052], ["P", 0.8695, 0.628, 0.4032], ["In", 0.008, 0.2609, 0.3634], ["In", 0.2505, 0.0003, 0.3623], ["In", 0.005, 0.7523, 0.3616], ["In", 0.2554, 0.5085, 0.3603], ["In", 0.5011, 0.2496, 0.3621], ["In", 0.7519, 0.9998, 0.3636], ["In", 0.5005, 0.7496, 0.3615], ["In", 0.7462, 0.4969, 0.3614], ["P", 0.125, 0.125, 0.3166], ["P", 0.375, 0.375, 0.3166], ["P", 0.125, 0.625, 0.3166], ["P", 0.375, 0.875, 0.3166], ["P", 0.625, 0.125, 0.3166], ["P", 0.875, 0.375, 0.3166], ["P", 0.625, 0.625, 0.3166], ["P", 0.875, 0.875, 0.3166], ["In", 0.0, 0.0, 0.2713], ["In", 0.25, 0.25, 0.2713], ["In", 0.0, 0.5, 0.2713], ["In", 0.25, 0.75, 0.2713], ["In", 0.5, 0.0, 0.2713], ["In", 0.75, 0.25, 0.2713], ["In", 0.5, 0.5, 0.2713], ["In", 0.75, 0.75, 0.2713], ["P", 0.125, 0.375, 0.2261], ["P", 0.375, 0.125, 0.2261], ["P", 0.125, 0.875, 0.2261], ["P", 0.375, 0.625, 0.2261], ["P", 0.625, 0.375, 0.2261], ["P", 0.875, 0.125, 0.2261], ["P", 0.625, 0.875, 0.2261], ["P", 0.875, 0.625, 0.2261], ["In", 0.0, 0.25, 0.1809], ["In", 0.25, 0.0, 0.1809], ["In", 0.0, 0.75, 0.1809], ["In", 0.25, 0.5, 0.1809], ["In", 0.5, 0.25, 0.1809], ["In", 0.75, 0.0, 0.1809], ["In", 0.5, 0.75, 0.1809], ["In", 0.75, 0.5, 0.1809], ["P", 0.125, 0.125, 0.1357], ["P", 0.375, 0.375, 0.1357], ["P", 0.125, 0.625, 0.1357], ["P", 0.375, 0.875, 0.1357], ["P", 0.625, 0.125, 0.1357], ["P", 0.875, 0.375, 0.1357], ["P", 0.625, 0.625, 0.1357], ["P", 0.875, 0.875, 0.1357], ["In", 0.0001, 0.0024, 0.0904], ["In", 0.2514, 0.2493, 0.0917], ["In", 0.0071, 0.4963, 0.091], ["In", 0.2504, 0.7504, 0.0904], ["In", 0.5053, 0.993, 0.0893], ["In", 0.7505, 0.2485, 0.0902], ["In", 0.4952, 0.5064, 0.0904], ["In", 0.7451, 0.7535, 0.0926], ["P", 0.1395, 0.3791, 0.0447], ["P", 0.3759, 0.1228, 0.0486], ["P", 0.1276, 0.8789, 0.0452], ["P", 0.3833, 0.6402, 0.0441], ["P", 0.6261, 0.381, 0.0463], ["P", 0.8772, 0.127, 0.0434], ["P", 0.6272, 0.8645, 0.0419], ["P", 0.8817, 0.6344, 0.0534], ["In", 0.0026, 0.2636, 0.0022], ["In", 0.2402, 0.0185, 0.0026], ["In", 0.9986, 0.7536, 0.0037], ["In", 0.2678, 0.5106, 0.9993], ["In", 0.4973, 0.2509, 0.0061], ["In", 0.7845, 0.9618, 0.0036], ["In", 0.5308, 0.7294, 0.9879], ["In", 0.7625, 0.5091, 0.0101], ["O", 0.6764, 0.005, 0.5921], ["O", 0.9161, 0.609, 0.937], ["O", 0.8774, 0.5664, 0.599], ["O", 0.4641, 0.3457, 0.7905], ["O", 0.2448, 0.4272, 0.5435], ["O", 0.4532, 0.6353, 0.8835], ["O", 0.4239, 0.1034, 0.6846], ["O", 0.8597, 0.8004, 0.6611], ["O", 0.8921, 0.9853, 0.6152], ["O", 0.706, 0.5904, 0.6491], ["O", 0.2306, 0.1941, 0.6489], ["Si", 0.8789, 0.2656, 0.9046], ["Si", 0.4831, 0.6754, 0.8365], ["O", 0.8892, 0.747, 0.8247], ["O", 0.5961, 0.4276, 0.5086], ["Si", 0.4335, 0.216, 0.8016], ["Ti", 0.6593, 0.8573, 0.5786], ["Si", 0.5092, 0.0997, 0.7226], ["Si", 0.1381, 0.981, 0.7918], ["Si", 0.149, 0.9485, 0.6984], ["Ti", 0.1505, 0.3248, 0.6502], ["O", 0.3702, 0.7459, 0.8216], ["Si", 0.1567, 0.7191, 0.6623], ["Ti", 0.8776, 0.9126, 0.9092], ["O", 0.7745, 0.7673, 0.5947], ["Ti", 0.7013, 0.7432, 0.6549], ["O", 0.2473, 0.9848, 0.6664], ["Si", 0.6903, 0.1318, 0.9397], ["O", 0.7134, 0.8791, 0.5214], ["Si", 0.375, 0.9042, 0.9187], ["Si", 0.2616, 0.8105, 0.8416], ["O", 0.1244, 0.1365, 0.977], ["O", 0.9909, 0.2415, 0.9339], ["O", 0.4422, 0.9897, 0.8866], ["O", 0.2924, 0.9766, 0.9475], ["O", 0.9211, 0.3155, 0.7926], ["O", 0.4649, 0.8327, 0.9449], ["Si", 0.4566, 0.5422, 0.5922], ["O", 0.056, 0.5052, 0.789], ["O", 0.1388, 0.7453, 0.8353], ["Ti", 0.5481, 0.6677, 0.5233], ["O", 0.3402, 0.2248, 0.5482], ["O", 0.7973, 0.9693, 0.7221], ["O", 0.118, 0.3386, 0.8334], ["O", 0.1755, 0.529, 0.861], ["O", 0.0066, 0.7665, 0.5645], ["O", 0.1301, 0.5901, 0.5766], ["Ti", 0.7476, 0.8157, 0.8349], ["O", 0.8409, 0.0675, 0.5201], ["O", 0.4489, 0.4155, 0.5682], ["O", 0.446, 0.0275, 0.5352], ["O", 0.2508, 0.6337, 0.6812], ["O", 0.519, 0.8167, 0.5448], ["Si", 0.4291, 0.55, 0.9196], ["O", 0.1773, 0.9871, 0.7445], ["O", 0.278, 0.4675, 0.7942], ["O", 0.8444, 0.2551, 0.7121], ["O", 0.6251, 0.1193, 0.8973], ["O", 0.4166, 0.5003, 0.7332], ["Si", 0.8383, 0.1886, 0.543], ["O", 0.9808, 0.0215, 0.9285], ["O", 0.6107, 0.1906, 0.7146], ["O", 0.7064, 0.8685, 0.7846], ["O", 0.0424, 0.4417, 0.522], ["O", 0.1654, 0.7148, 0.509], ["O", 0.6936, 0.6341, 0.9705], ["O", 0.2544, 0.3427, 0.9015], ["O", 0.5746, 0.9801, 0.7304], ["O", 0.3696, 0.3371, 0.9724], ["Si", 0.9042, 0.371, 0.6969], ["O", 0.7674, 0.7751, 0.9004], ["Ti", 0.2321, 0.7138, 0.5713], ["Si", 0.9994, 0.5224, 0.9601], ["O", 0.21, 0.7739, 0.6209], ["Ti", 0.1719, 0.1989, 0.8425], ["Si", 0.3224, 0.0923, 0.6519], ["O", 0.8038, 0.1854, 0.5904], ["O", 0.38, 0.3614, 0.4864], ["O", 0.6581, 0.0685, 0.4747], ["O", 0.4005, 0.8793, 0.4794], ["O", 0.292, 0.8273, 0.8896], ["O", 0.0269, 0.9051, 0.8012], ["Si", 0.7785, 0.4962, 0.6236], ["O", 0.0349, 0.6699, 0.6486], ["O", 0.4356, 0.1365, 0.7619], ["O", 0.7997, 0.9437, 0.8611], ["O", 0.084, 0.451, 0.9312], ["O", 0.5698, 0.5973, 0.5727], ["Si", 0.3785, 0.3206, 0.9226], ["O", 0.0373, 0.9009, 0.5018], ["O", 0.8851, 0.8457, 0.9705], ["O", 0.9189, 0.4307, 0.985], ["Si", 0.1948, 0.4668, 0.9036], ["O", 0.7608, 0.0151, 0.9445], ["O", 0.1052, 0.1082, 0.8059], ["Si", 0.7871, 0.4482, 0.8549], ["Si", 0.7544, 0.9852, 0.4947], ["O", 0.0997, 0.3773, 0.6007], ["O", 0.9618, 0.242, 0.5396], ["O", 0.9206, 0.3536, 0.4687], ["Si", 0.9305, 0.4507, 0.7823], ["O", 0.7223, 0.337, 0.8366], ["Si", 0.7821, 0.0674, 0.6139], ["Ti", 0.3537, 0.5227, 0.6832], ["O", 0.8802, 0.3948, 0.8879], ["O", 0.5895, 0.8129, 0.6273], ["O", 0.5505, 0.211, 0.5656], ["O", 0.3003, 0.8491, 0.5511], ["O", 0.3878, 0.0833, 0.6082], ["Si", 0.4106, 0.8955, 0.5295], ["O", 0.4565, 0.525, 0.6409], ["O", 0.7608, 0.1355, 0.7779], ["O", 0.5141, 0.1596, 0.8357], ["Ti", 0.7692, 0.64, 0.9211], ["O", 0.6607, 0.6534, 0.4881], ["Si", 0.1252, 0.4622, 0.563], ["Si", 0.0356, 0.7709, 0.515], ["Si", 0.0114, 0.8051, 0.8356], ["Ti", 0.8866, 0.9517, 0.6711], ["O", 0.4254, 0.6208, 0.497], ["Si", 0.4118, 0.4707, 0.7816], ["O", 0.7183, 0.5381, 0.8826], ["O", 0.0339, 0.338, 0.6856], ["O", 0.8824, 0.1802, 0.866], ["O", 0.0249, 0.998, 0.6865], ["O", 0.1535, 0.1317, 0.8928], ["O", 0.8472, 0.51, 0.8159], ["O", 0.262, 0.4089, 0.6707], ["O", 0.77, 0.0826, 0.6628], ["Ti", 0.8174, 0.226, 0.8167], ["O", 0.8989, 0.4634, 0.7342], ["O", 0.0874, 0.6003, 0.9874], ["Ti", 0.7531, 0.1389, 0.721], ["O", 0.3539, 0.6249, 0.5792], ["O", 0.4593, 0.4212, 0.905], ["O", 0.9956, 0.8434, 0.8834], ["O", 0.7734, 0.2428, 0.9355], ["O", 0.4834, 0.5621, 0.8077], ["Ti", 0.9298, 0.7081, 0.6087], ["Si", 0.356, 0.3566, 0.5362], ["O", 0.6123, 0.1462, 0.9795], ["Si", 0.4355, 0.1365, 0.566], ["O", 0.6703, 0.7867, 0.708], ["O", 0.9478, 0.6879, 0.4892], ["O", 0.8386, 0.4155, 0.6571], ["O", 0.139, 0.8127, 0.6976], ["O", 0.3113, 0.2113, 0.8235], ["Si", 0.0696, 0.121, 0.9308], ["Si", 0.684, 0.896, 0.7374], ["O", 0.7052, 0.4169, 0.5925], ["O", 0.2857, 0.5432, 0.9311], ["O", 0.1231, 0.2424, 0.4872], ["O", 0.2439, 0.9326, 0.8188], ["Si", 0.1587, 0.462, 0.8173], ["O", 0.7458, 0.2671, 0.5192], ["O", 0.8307, 0.9211, 0.4592], ["Ti", 0.6271, 0.3463, 0.5514], ["Si", 0.0163, 0.3133, 0.5024], ["Si", 0.4972, 0.1128, 0.8816], ["O", 0.4231, 0.1982, 0.9108], ["O", 0.476, 0.5757, 0.964], ["O", 0.6031, 0.7386, 0.8382]]}, "structure_after_r2scan": {"lattice_angstrom": [[11.81, 0.0, 0.0], [0.0, 11.81, 0.0], [0.0, 0.0, 32.643]], "sites_fractional": [["In", 0.9803, 0.9686, 0.4505], ["In", 0.2567, 0.2805, 0.4501], ["In", 0.9839, 0.52, 0.4537], ["In", 0.2746, 0.7428, 0.4629], ["In", 0.4995, 0.9877, 0.4448], ["In", 0.7631, 0.2678, 0.4535], ["In", 0.5094, 0.5015, 0.4603], ["In", 0.7671, 0.73, 0.4501], ["P", 0.1251, 0.3997, 0.4071], ["P", 0.3696, 0.1298, 0.4102], ["P", 0.136, 0.8648, 0.4102], ["P", 0.3786, 0.6176, 0.4096], ["P", 0.6233, 0.3741, 0.4093], ["P", 0.8775, 0.1245, 0.4102], ["P", 0.6238, 0.8588, 0.4032], ["P", 0.8736, 0.6189, 0.3984], ["In", 0.0034, 0.2547, 0.3645], ["In", 0.2473, 0.998, 0.3631], ["In", 0.0076, 0.7546, 0.3612], ["In", 0.2552, 0.5076, 0.3606], ["In", 0.4992, 0.248, 0.3627], ["In", 0.7472, 0.9974, 0.3634], ["In", 0.4931, 0.7434, 0.3611], ["In", 0.7415, 0.4917, 0.3596], ["P", 0.125, 0.125, 0.3166], ["P", 0.375, 0.375, 0.3166], ["P", 0.125, 0.625, 0.3166], ["P", 0.375, 0.875, 0.3166], ["P", 0.625, 0.125, 0.3166], ["P", 0.875, 0.375, 0.3166], ["P", 0.625, 0.625, 0.3166], ["P", 0.875, 0.875, 0.3166], ["In", 0.0, 0.0, 0.2713], ["In", 0.25, 0.25, 0.2713], ["In", 0.0, 0.5, 0.2713], ["In", 0.25, 0.75, 0.2713], ["In", 0.5, 0.0, 0.2713], ["In", 0.75, 0.25, 0.2713], ["In", 0.5, 0.5, 0.2713], ["In", 0.75, 0.75, 0.2713], ["P", 0.125, 0.375, 0.2261], ["P", 0.375, 0.125, 0.2261], ["P", 0.125, 0.875, 0.2261], ["P", 0.375, 0.625, 0.2261], ["P", 0.625, 0.375, 0.2261], ["P", 0.875, 0.125, 0.2261], ["P", 0.625, 0.875, 0.2261], ["P", 0.875, 0.625, 0.2261], ["In", 0.0, 0.25, 0.1809], ["In", 0.25, 0.0, 0.1809], ["In", 0.0, 0.75, 0.1809], ["In", 0.25, 0.5, 0.1809], ["In", 0.5, 0.25, 0.1809], ["In", 0.75, 0.0, 0.1809], ["In", 0.5, 0.75, 0.1809], ["In", 0.75, 0.5, 0.1809], ["P", 0.125, 0.125, 0.1357], ["P", 0.375, 0.375, 0.1357], ["P", 0.125, 0.625, 0.1357], ["P", 0.375, 0.875, 0.1357], ["P", 0.625, 0.125, 0.1357], ["P", 0.875, 0.375, 0.1357], ["P", 0.625, 0.625, 0.1357], ["P", 0.875, 0.875, 0.1357], ["In", 0.9994, 0.0028, 0.0896], ["In", 0.2509, 0.2495, 0.0913], ["In", 0.0072, 0.4956, 0.0906], ["In", 0.2485, 0.7527, 0.0902], ["In", 0.5053, 0.9924, 0.0892], ["In", 0.7495, 0.2484, 0.0897], ["In", 0.4944, 0.5063, 0.09], ["In", 0.744, 0.7544, 0.0921], ["P", 0.1378, 0.3777, 0.0431], ["P", 0.3736, 0.1206, 0.0486], ["P", 0.1255, 0.8783, 0.0431], ["P", 0.3796, 0.6402, 0.0436], ["P", 0.6226, 0.3787, 0.0452], ["P", 0.875, 0.1266, 0.042], ["P", 0.6223, 0.8619, 0.0409], ["P", 0.8801, 0.6327, 0.0527], ["In", 0.0006, 0.2623, 0.0003], ["In", 0.2398, 0.0195, 0.0007], ["In", 0.9923, 0.7528, 0.0022], ["In", 0.2552, 0.5188, 0.9986], ["In", 0.4919, 0.249, 0.0052], ["In", 0.7776, 0.9633, 0.0026], ["In", 0.5253, 0.7219, 0.9871], ["In", 0.7608, 0.5063, 0.0095], ["O", 0.6617, 0.9899, 0.5945], ["O", 0.909, 0.6103, 0.9363], ["O", 0.8647, 0.5615, 0.5989], ["O", 0.4576, 0.3431, 0.7882], ["O", 0.239, 0.4451, 0.5372], ["O", 0.4468, 0.6266, 0.8827], ["O", 0.4268, 0.0973, 0.6806], ["O", 0.8495, 0.7928, 0.6649], ["O", 0.8817, 0.9712, 0.6155], ["O", 0.7015, 0.5803, 0.6527], ["O", 0.215, 0.1773, 0.6559], ["Si", 0.8731, 0.2629, 0.9037], ["Si", 0.4742, 0.6701, 0.8362], ["O", 0.8811, 0.7441, 0.8259], ["O", 0.6018, 0.4145, 0.5076], ["Si", 0.428, 0.2124, 0.7986], ["Ti", 0.6301, 0.8421, 0.586], ["Si", 0.5092, 0.1042, 0.7194], ["Si", 0.1314, 0.9742, 0.7913], ["Si", 0.1505, 0.9308, 0.6981], ["Ti", 0.1598, 0.3188, 0.6536], ["O", 0.3613, 0.7424, 0.8226], ["Si", 0.1478, 0.7065, 0.6608], ["Ti", 0.8674, 0.9117, 0.9098], ["O", 0.7571, 0.7625, 0.6005], ["Ti", 0.695, 0.7331, 0.6597], ["O", 0.252, 0.9689, 0.6676], ["Si", 0.683, 0.1307, 0.938], ["O", 0.6842, 0.8342, 0.5219], ["Si", 0.3799, 0.9018, 0.9175], ["Si", 0.2541, 0.8081, 0.8431], ["O", 0.1207, 0.1329, 0.9746], ["O", 0.9886, 0.2417, 0.9314], ["O", 0.4499, 0.9808, 0.884], ["O", 0.3096, 0.9828, 0.9475], ["O", 0.91, 0.3108, 0.7927], ["O", 0.4669, 0.8219, 0.9418], ["Si", 0.4563, 0.5595, 0.5877], ["O", 0.0475, 0.4988, 0.7881], ["O", 0.131, 0.7428, 0.8378], ["Ti", 0.5504, 0.7032, 0.5178], ["O", 0.3269, 0.2453, 0.5495], ["O", 0.7995, 0.9664, 0.7237], ["O", 0.1136, 0.3308, 0.8305], ["O", 0.1776, 0.5209, 0.8578], ["O", 0.9893, 0.753, 0.5633], ["O", 0.1216, 0.5834, 0.5796], ["Ti", 0.739, 0.8121, 0.8359], ["O", 0.8144, 0.0305, 0.5257], ["O", 0.4479, 0.4332, 0.5642], ["O", 0.4062, 0.042, 0.5322], ["O", 0.2363, 0.6082, 0.6746], ["O", 0.4908, 0.8382, 0.5508], ["Si", 0.4233, 0.5407, 0.9187], ["O", 0.1715, 0.974, 0.7441], ["O", 0.2692, 0.4611, 0.7887], ["O", 0.8519, 0.2435, 0.7097], ["O", 0.6212, 0.1277, 0.8945], ["O", 0.4163, 0.5028, 0.7307], ["Si", 0.8243, 0.1598, 0.541], ["O", 0.9686, 0.0232, 0.9289], ["O", 0.6089, 0.1969, 0.7111], ["O", 0.699, 0.8732, 0.7865], ["O", 0.0274, 0.4202, 0.5315], ["O", 0.1517, 0.6986, 0.5089], ["O", 0.6879, 0.6304, 0.9705], ["O", 0.2447, 0.3355, 0.9003], ["O", 0.5813, 0.989, 0.729], ["O", 0.364, 0.3208, 0.9695], ["Si", 0.9042, 0.3652, 0.6962], ["O", 0.7562, 0.774, 0.9003], ["Ti", 0.2176, 0.7117, 0.5705], ["Si", 0.994, 0.5221, 0.9579], ["O", 0.1962, 0.7708, 0.6204], ["Ti", 0.1668, 0.1913, 0.8403], ["Si", 0.3151, 0.0833, 0.6528], ["O", 0.7943, 0.169, 0.5891], ["O", 0.3827, 0.3718, 0.4851], ["O", 0.6319, 0.0324, 0.4823], ["O", 0.3887, 0.8802, 0.4801], ["O", 0.2869, 0.8296, 0.8905], ["O", 0.0199, 0.8994, 0.8015], ["Si", 0.771, 0.4884, 0.6247], ["O", 0.0209, 0.6675, 0.6488], ["O", 0.4298, 0.1391, 0.7572], ["O", 0.7902, 0.9411, 0.8612], ["O", 0.0749, 0.4533, 0.927], ["O", 0.565, 0.6248, 0.5669], ["Si", 0.3703, 0.3099, 0.92], ["O", 0.0261, 0.8849, 0.5014], ["O", 0.8759, 0.844, 0.9696], ["O", 0.9162, 0.4296, 0.9831], ["Si", 0.1898, 0.4617, 0.9015], ["O", 0.7478, 0.0106, 0.9427], ["O", 0.099, 0.1034, 0.8031], ["Si", 0.7784, 0.4464, 0.8543], ["Si", 0.7298, 0.9494, 0.4989], ["O", 0.1258, 0.3651, 0.6021], ["O", 0.9492, 0.2053, 0.5316], ["O", 0.9178, 0.3552, 0.4707], ["Si", 0.9213, 0.4454, 0.7819], ["O", 0.7118, 0.3362, 0.836], ["Si", 0.7714, 0.0527, 0.6141], ["Ti", 0.3577, 0.5173, 0.6793], ["O", 0.8712, 0.3923, 0.8871], ["O", 0.5719, 0.7984, 0.6344], ["O", 0.5344, 0.21, 0.5654], ["O", 0.2704, 0.8525, 0.5474], ["O", 0.3662, 0.0882, 0.6066], ["Si", 0.384, 0.9062, 0.5303], ["O", 0.4592, 0.5381, 0.6366], ["O", 0.7485, 0.1359, 0.7765], ["O", 0.5104, 0.1502, 0.8309], ["Ti", 0.7612, 0.6388, 0.9209], ["O", 0.6373, 0.6381, 0.4769], ["Si", 0.1255, 0.4558, 0.5648], ["Si", 0.0217, 0.7548, 0.514], ["Si", 0.0034, 0.8025, 0.8369], ["Ti", 0.8826, 0.9424, 0.672], ["O", 0.423, 0.6498, 0.4981], ["Si", 0.4049, 0.4679, 0.7788], ["O", 0.711, 0.5376, 0.8818], ["O", 0.0379, 0.3471, 0.6861], ["O", 0.8735, 0.1772, 0.8652], ["O", 0.0272, 0.9769, 0.6834], ["O", 0.1445, 0.1219, 0.8903], ["O", 0.8385, 0.5074, 0.815], ["O", 0.2891, 0.3862, 0.6695], ["O", 0.7606, 0.0703, 0.6629], ["Ti", 0.8043, 0.223, 0.8166], ["O", 0.8889, 0.4563, 0.7336], ["O", 0.0836, 0.5994, 0.9848], ["Ti", 0.7484, 0.1367, 0.7199], ["O", 0.346, 0.6337, 0.5772], ["O", 0.4504, 0.4124, 0.9031], ["O", 0.9869, 0.8432, 0.8843], ["O", 0.7712, 0.2383, 0.9359], ["O", 0.4722, 0.559, 0.8063], ["Ti", 0.9153, 0.7028, 0.609], ["Si", 0.3519, 0.3732, 0.5341], ["O", 0.6033, 0.1439, 0.9772], ["Si", 0.4128, 0.1459, 0.5651], ["O", 0.665, 0.7855, 0.7118], ["O", 0.9378, 0.6707, 0.4874], ["O", 0.8373, 0.4054, 0.6558], ["O", 0.1459, 0.7945, 0.6987], ["O", 0.306, 0.2049, 0.8203], ["Si", 0.0625, 0.1185, 0.9291], ["Si", 0.6836, 0.8983, 0.7391], ["O", 0.6937, 0.4146, 0.5931], ["O", 0.2796, 0.5367, 0.9299], ["O", 0.122, 0.2464, 0.4877], ["O", 0.2362, 0.9289, 0.8193], ["Si", 0.154, 0.4544, 0.8145], ["O", 0.736, 0.2447, 0.5178], ["O", 0.814, 0.8982, 0.463], ["Ti", 0.6245, 0.3357, 0.5511], ["Si", 0.0097, 0.3033, 0.5049], ["Si", 0.4953, 0.1079, 0.8777], ["O", 0.4116, 0.1903, 0.9038], ["O", 0.4711, 0.5666, 0.9629], ["O", 0.5943, 0.7332, 0.8372]]}, "definitions": "The barrier for holes is the channel's valence edge less the insulator's, and that for electrons is the insulator's conduction edge less the channel's. By our own rule, the glass's valence edge passes over one filled level for every 20 anions, which in oxides usually puts it 0.2 to 0.7 eV under the highest, and with nitrogen can put it further. Its conduction edge passes over up to as many empty levels that are spread over fewer than ten atoms.", "run_times": ["r²SCAN and HSE06 on the channel's crystal in our DFT code (8 atoms): 28 s on 16 vCPUs (AMD EPYC).", "melt, quench and vibrations of the glass with PET-MAD, 6 runs (111 atoms): 951 to 2,157 s each on 4 vCPUs (AMD EPYC, Intel Xeon).", "r²SCAN relaxation of the glass in our DFT code, 6 runs (111 atoms): 108 to 285 s each on 16 vCPUs (AMD EPYC).", "levels of the glass in our DFT code, once with HSE06 and twice with dielectric-dependent PBE0, 6 runs (111 atoms): 272 to 908 s each on 16 vCPUs (AMD EPYC, Intel Xeon).", "melt and quench of the insulator on the channel with PET-MAD, 10 runs (250 atoms): 1,313 to 2,666 s each on 16 vCPUs (AMD EPYC).", "r²SCAN relaxation of the stack in our DFT code, 10 runs (250 atoms): 185 to 471 s each on 16 vCPUs (AMD EPYC, Intel Xeon)."]}